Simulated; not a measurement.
{"formula": "SrZrO3", "space_group": "P4/mbm", "property": "band gap", "method": {"name": "HSE06, without phonons or spin–orbit coupling, but for the values that name the coupling", "program": "dft"}, "values": {"band_gap_eV": 4.82, "gap_type": "indirect", "valence_top_at": "Z", "conduction_bottom_at": "Γ", "least_direct_gap_eV": 5.06, "least_direct_gap_at": "Γ", "band_gap_with_spin_orbit_eV": 4.79}, "structure": {"cell": {"a": 5.775, "c": 4.185}, "sites": [["Sr", "2c", 0, 0.5, 0.5], ["Zr", "2a", 0, 0, 0], ["O", "2b", 0, 0, 0.5], ["O", "4g", 0.1941, 0.6941, 0]], "relaxed_in": "r²SCAN", "starting_structure": "a calculated one from the Open Quantum Materials Database"}, "ground_state": {"method": "r²SCAN", "program": "dft", "energy_above_hull_meV_per_atom": 17, "band_gap_eV": 3.84, "magnetic_order": "none"}, "notes_on_the_results": {"notes": ["The gap with spin–orbit coupling is HSE06's, less the 0.03 eV that the coupling takes from the gap in r²SCAN on this structure.", "The remaining notes are on the crystal's structure and ground state.", "The crystal's relaxation began in space group Pmc2_1 with 10 atoms in the primitive cell, and ended within 0.03 Å of the higher symmetry of space group P4/mbm.", "The crystal lies 17 meV per atom above another structure of this formula, a measured one (COD 1528398) in space group Pnma."], "on_the_method": {"known_error": "In our tests on crystals other than halides to which it gave 4 to 6 eV, HSE06 missed 14 measured band gaps by 0.4 eV on average, nearly always too narrow, and 28 edges of absorption by as much, either way."}}, "run_times": {"this_property": ["HSE06 single point with band energies (10 atoms, 54 k-points, bands at 8 k-points): 14 s on 16 vCPUs (AMD EPYC).", "r²SCAN+SOC single point with band energies (10 atoms, 72 k-points, with a search for the band edges over many further k-points): 12 s on 16 vCPUs (AMD EPYC).", "Together these used 6.9 vCPU-minutes.", "Of these, the runs added for a study of the band edges with spin–orbit coupling (methods run: r²SCAN+SOC) used 3.2 vCPU-minutes.", "A calculation may also rest on runs that weren't added for it."]}}